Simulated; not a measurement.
{"formula": "NbRhB3", "space_group": "Cmcm", "property": "optical response and colour of a metal", "method": {"name": "r²SCAN", "program": "dft", "known_error": "In our tests on 21 metals, its reflectance near 633 nm missed the measured one by 4 percentage points in the median, but by 19 to 28 in copper, TiN and AuAl₂, and in an earlier test by 38 in VN."}, "notes": ["The spectrum is that of independent particles, without local fields or spin–orbit coupling. The free electrons' damping isn't calculated, but taken as 0.1 eV. The transitions between bands are smeared by 0.1 eV, and their lifetimes, which would smooth peaks and dips, are left out.", "A reflectance is a flat surface's at normal incidence, and the colour is that of its mirror reflection in daylight. They and ε are means over polarisations. The film is free-standing and has that mean ε, and the sunlight is AM1.5G. The sphere is far smaller than the wavelength, and a value for a range is a mean over photon energy.", "The lowest plasmon is taken as the first energy at which ε₁ rises through zero with an ε₂ under 2, or under 5 if that zero is sharp. The strongest peak of energy loss can lie far higher. Over 8 eV ε₁ often grazes zero, so the plasmon can be many eV wide, and another zero could have counted. Its energy hasn't been tested against measurement."], "values": {"unscreened_plasma_energy_of_free_electrons_eV": 4.29, "least_unscreened_plasma_energy_over_polarisations_eV": 3.45, "polarisation_of_plasmon_and_onset": "along c", "lowest_plasmon_eV": 22.82, "interband_onset_eV": null, "reflectance_percent": {"450 nm": 52, "550 nm": 56, "633 nm": 55, "650 nm": 55}, "permittivity_at_633_nm": {"ε1": 4.1, "ε2": 26}, "interband_ε2": {"0.5 eV": 51, "0.75 eV": 42, "1 eV": 35, "1.25 eV": 32, "1.5 eV": 28, "2 eV": 25, "3 eV": 17, "5 eV": 9.7}, "colour_CIELAB": {"L*": 79, "a*": -3, "b*": 3, "C*": 4}, "sunlight_absorbed_by_an_opaque_piece_percent": 42, "daylight_through_a_10_nm_film_percent": 18, "width_of_hyperbolic_range_eV": 0.0, "absorption_of_a_small_sphere_in_water_um2_per_um3": {"400 to 700 nm": 12, "700 to 1350 nm": 4.5}, "mean_interband_ε2_from_800_to_2500_nm": 37}, "structure": {"cell": {"a": 3.291, "b": 18.32, "c": 3.125}, "sites": [["Nb", "4c", 0, 0.0735, 0.25], ["Rh", "4c", 0, 0.7966, 0.25], ["B", "4c", 0, 0.3759, 0.25], ["B", "4c", 0, 0.4753, 0.25], ["B", "4c", 0, 0.6771, 0.25]], "relaxed_in": "r²SCAN", "starting_structure": "a guess, made by putting other elements into another crystal's structure, and relaxing or resizing it with learned potentials"}, "ground_state": {"method": "r²SCAN", "program": "dft", "energy_above_hull_meV_per_atom": 0, "magnetic_order": "none"}, "notes_on_the_results": {"notes": ["The free electrons' plasma energy is 4.29 eV (4.3 along a, 3.4 along b and 5.0 along c). The plasmon is given for light polarised along c, where the crystal conducts best. That polarisation's ε₁ first rises through zero at 0.97 eV, but with an ε₂ of 32 that is too damped to count as a plasmon. The lowest zero that is sharp, or has little loss, is the plasmon at 22.82 eV.", "For light polarised along c, the ε₂ of the transitions between bands is already over 1 at 0.3 eV, the lowest energy that is looked at, so no onset is given. A clear window, in which it stays under 1 just above the plasmon, is looked for only where the plasmon lies under 5 eV.", "At 633 nm, depending on the polarisation, it reflects 57% along a, 57% along b and 51% along c, a contrast of 7 points by the unrounded values.", "The absorption of a small sphere of it in water has no strong, clear peak between 0.5 and 5 eV, but rises to 44 μm² per μm³ by 5 eV. The sphere's plasmon needs ε₁ near −3.5 and a small ε₂.", "From 2.45 eV to 4.42 eV, ε₁ is negative for one polarisation and positive for another, and that is the widest of several such stretches. But to count as hyperbolic it has to be larger in size than ε₂ in both, and no such range is 0.05 eV wide. Within that stretch it comes nearest at 3.48 eV, where ε is −2.8 + 15i along a, 0.67 + 12i along b and 1.8 + 13i along c."]}, "run_times": {"this_property": ["r²SCAN single point with independent-particle optics (10 atoms, 630 k-points, 315-point k-mesh for the optics, 95 bands, k·p interpolation between the k-points): 79 s on 4 vCPUs (AMD EPYC)."]}}